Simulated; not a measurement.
{"material": "amorphous SiO₂/largely crystalline HfO₂ with an oxide layer of 75% Yb and 25% Ta", "family": "dipole layers between amorphous silica and largely crystalline hafnia", "design": {"dopant": "Yb", "codopant": "Ta", "share": 25}, "added_cations_1e14_per_cm2": {"Ta": 1.81, "Yb": 5.44}, "method": "Learned potentials made this structure. NEP89 quenched the two films, and PET-MAD relaxed them, and then, with every mass set to 25 u, melted the middle of the stack at 5000 K, held it at 3200 K for 4.5 ps, cooled it to 1400 K in 9 ps and then to 100 K, and relaxed it. r²SCAN in VASP at 420 eV (PAW, Γ point, dipole correction) then relaxed it for up to 12 steps, towards 0.12 eV/Å. Atoms tagged 0 stayed where the potentials put them, and those tagged 2 moved as one body. A threshold shift is the vacuum step of a blank, which is the same stack with a layer of HfO₂, less this stack's. The learned potential is poor for open 4f shells, so it melted Lu in place of Yb, and only the DFT relaxation tells the two apart. There Yb is trivalent, with its 4f electrons held in the core, so their levels are left out of the gap. Our DFT code has no PAW file of Eu, Gd or Yb with 4f in the core, so VASP calculated these cells. The undoped ones are our DFT code's.", "check_against_measurements": "This method missed its check: for six elements, differences between mean shifts were 0.32 V off, where 0.25 was allowed and predicting no change gives 0.44. That supports a large change's direction, and not its size. The other quantities are unchecked. No measured shift was compared for Yb.", "limits": "There is no silicon channel, gate metal or fixed charge, and the layer was put at the interface by hand. The potentials have no explicit long-range electrostatics. PET-MAD's energies favour large dipoles more than r²SCAN's do, so it probably exaggerates differences between layers. The slab's free faces can set its gap. The melt's height is fixed by an assumed volume for each oxide, which the added thickness mostly repeats.", "note": "This is one small glass. Its step scatters from glass to glass by 0.6 to 1.2 V, depending on the layer, so only the mean of many is a prediction. A state's shares are of its weight inside VASP's PAW spheres, and another division would give other shares.", "zero_of_the_shifts": "The blank only adds HfO₂ to HfO₂, which should shift nothing, yet its vacuum step lies 0.26 ± 0.05 V from that of the stack with no layer, for an unknown cause. So the zero of these shifts is unsure by about that much, and those from the blank were mostly more negative than the measured ones.", "threshold_shift_of_all_cells_V": {"mean": 0.003, "standard_error": 0.075, "cells": 128, "mean_from_the_stack_with_no_layer": 0.268}, "r2SCAN": {"vacuum_step_hafnia_less_silica_eV": -2.468, "slab_gap_eV": 3.027, "highest_filled_state_shares": {"O": 0.91, "Si": 0.0, "Hf": 0.0, "Ta": 0.0, "Yb": 0.08}, "lowest_empty_state_shares": {"O": 0.15, "Si": 0.0, "Hf": 0.85, "Ta": 0.0, "Yb": 0.0}, "threshold_shift_V": 1.072, "largest_force_left_eV_per_angstrom": 0.113, "dopants": {"Ta": {"effective_coordination_number": 4.7, "oxygen_bond_angstrom": 1.927, "share_of_its_oxygens_on_Si": 0.0, "share_of_its_oxygens_on_Hf": 0.82}, "Yb": {"effective_coordination_number": 5.02, "oxygen_bond_angstrom": 2.191, "share_of_its_oxygens_on_Si": 0.34, "share_of_its_oxygens_on_Hf": 0.66}}, "Si_O_Si_bridges": 43, "oxygens_on_one_Si": 10, "O_O_bonds": 0}, "structure_from_the_learned_potentials": {"cell_angstrom": [10.5, 10.5, 29.0], "elements": "O O Si O Si O O O O O Si Si O O O O O O O Si O O Si O O O O O Si O O O O Si O Si O Si O O Si O O O Si O O O Si O Si Si Si Si Si O O O O O O O O O Si Si Si Si O Si O Si O O O Hf O O O O O O O Hf Hf O O O O O Hf Hf O O O O O O Hf Hf O O Hf O Hf O O Hf Hf O Hf Hf O O Hf O Hf O O Hf O O O O O O Hf O Hf O O Hf O O O Hf O Hf Hf O O Hf Hf O Ta O O Ta Yb Yb O O Yb O O O O O Yb Yb O O Yb O O O", "tags": "1110110010000111110001001100101010111010100110110100000000110000011111112122121211122221112122111121111112211221122212222121222211221112112221121111111111111111111111", "positions_angstrom": [[0.587, 3.593, 11.516], [10.171, 3.977, 9.144], [1.89, 0.597, 9.393], [2.556, 7.418, 8.65], [10.351, 2.845, 10.299], [7.711, 2.152, 16.661], [2.048, 0.667, 7.823], [3.734, 3.728, 5.89], [1.55, 9.587, 9.768], [0.396, 8.59, 7.606], [4.088, 7.032, 8.3], [5.14, 9.681, 6.771], [4.251, 5.845, 7.212], [3.193, 3.299, 11.464], [4.499, 1.183, 12.432], [8.308, 4.524, 12.224], [0.408, 7.383, 10.049], [10.185, 7.087, 12.701], [7.866, 5.01, 7.501], [4.957, 4.532, 6.574], [5.914, 10.472, 7.972], [8.163, 0.042, 9.285], [1.022, 4.642, 8.463], [4.654, 8.32, 7.51], [6.425, 1.568, 10.551], [6.363, 8.773, 10.124], [7.579, 8.41, 7.801], [7.849, 2.363, 8.24], [8.034, 3.324, 13.228], [9.134, 9.117, 5.729], [9.583, 8.217, 16.174], [1.551, 3.405, 7.552], [7.181, 4.336, 9.862], [1.189, 8.236, 8.954], [6.898, 0.143, 12.785], [9.775, 7.549, 11.221], [4.916, 8.003, 12.315], [7.139, 3.821, 8.32], [5.338, 3.544, 16.074], [9.204, 5.132, 5.358], [2.008, 4.412, 11.302], [6.347, 9.361, 5.695], [3.873, 10.435, 6.098], [2.024, 4.907, 9.706], [3.992, 7.849, 13.664], [7.524, 7.031, 5.614], [6.46, 6.28, 11.524], [0.703, 1.595, 9.786], [2.306, 0.413, 6.24], [3.255, 1.06, 10.113], [7.704, 5.474, 5.952], [7.001, 9.549, 8.796], [0.225, 5.644, 5.745], [2.143, 3.384, 6.01], [7.676, 8.526, 6.176], [5.615, 3.677, 7.791], [6.231, 4.824, 5.546], [2.024, 1.841, 5.506], [4.766, 6.805, 9.739], [8.928, 2.147, 10.689], [0.423, 7.21, 5.289], [0.58, 5.734, 7.339], [1.295, 9.807, 5.574], [1.266, 4.502, 5.181], [0.193, 8.676, 6.014], [5.629, 7.53, 10.924], [7.685, 5.388, 10.997], [7.801, 1.557, 9.67], [8.743, 6.473, 10.52], [6.094, 1.363, 12.149], [2.163, 5.522, 12.391], [3.158, 1.695, 11.603], [9.293, 6.96, 21.985], [0.759, 5.71, 20.156], [7.543, 9.712, 23.758], [5.796, 8.423, 23.378], [5.813, 5.565, 17.73], [2.298, 4.44, 21.795], [4.166, 3.422, 19.999], [4.047, 2.03, 23.817], [0.106, 3.244, 19.593], [1.847, 10.197, 17.614], [0.351, 5.822, 15.631], [9.3, 3.181, 23.383], [0.545, 0.596, 22.284], [5.801, 4.431, 21.798], [0.549, 2.03, 23.812], [7.562, 5.804, 20.208], [3.778, 6.484, 14.556], [7.284, 0.68, 20.154], [9.294, 8.424, 23.377], [9.585, 8.658, 19.679], [4.041, 9.714, 23.753], [7.545, 7.272, 23.805], [4.093, 6.324, 20.162], [5.299, 9.838, 17.272], [4.095, 0.566, 20.247], [8.193, 3.765, 14.799], [7.545, 5.841, 22.278], [0.06, 9.892, 16.399], [6.772, 8.384, 19.331], [2.314, 1.927, 18.647], [5.966, 6.601, 19.408], [0.403, 0.472, 20.212], [3.446, 9.074, 16.726], [4.042, 7.274, 23.804], [4.045, 4.469, 23.75], [2.248, 10.364, 19.609], [9.322, 2.037, 15.455], [0.541, 9.715, 23.749], [4.044, 5.843, 22.278], [7.126, 4.313, 16.552], [3.502, 0.891, 15.931], [7.549, 2.028, 23.819], [4.046, 0.596, 22.29], [0.547, 4.47, 23.746], [2.186, 3.704, 19.746], [5.799, 9.682, 21.8], [2.296, 6.962, 21.98], [5.8, 3.178, 23.385], [2.298, 1.71, 21.996], [2.516, 5.028, 18.355], [5.795, 6.956, 21.988], [1.643, 8.998, 15.493], [2.293, 9.686, 21.795], [9.298, 4.435, 21.795], [2.298, 3.182, 23.381], [5.798, 1.707, 22.003], [5.63, 10.061, 19.262], [9.091, 0.103, 15.088], [9.296, 1.71, 21.999], [7.547, 0.593, 22.291], [9.406, 9.922, 18.263], [1.046, 8.448, 19.606], [10.421, 1.704, 17.197], [2.294, 8.426, 23.374], [2.387, 3.512, 16.144], [5.957, 2.634, 20.04], [0.544, 5.845, 22.273], [7.55, 4.468, 23.753], [9.289, 9.685, 21.798], [9.35, 4.842, 19.565], [2.437, 6.926, 19.19], [0.546, 7.274, 23.8], [1.993, 1.848, 16.709], [5.628, 1.578, 18.419], [7.762, 6.091, 15.819], [9.416, 6.422, 16.593], [2.586, 10.372, 13.996], [1.316, 6.712, 13.825], [8.974, 4.621, 17.575], [9.142, 2.103, 13.341], [3.786, 5.19, 16.397], [2.535, 8.375, 13.117], [3.652, 8.845, 19.07], [7.801, 3.29, 19.563], [4.318, 9.043, 14.789], [9.437, 6.925, 18.617], [9.263, 1.596, 19.125], [5.64, 1.386, 16.379], [9.256, 9.061, 11.406], [1.947, 1.06, 12.428], [8.899, 10.44, 12.861], [6.55, 2.718, 12.962], [0.981, 1.081, 15.174], [3.074, 7.178, 17.255]]}, "structure_after_r2SCAN": {"cell_angstrom": [10.5, 10.5, 29.0], "elements": "O O Si O Si O O O O O Si Si O O O O O O O Si O O Si O O O O O Si O O O O Si O Si O Si O O Si O O O Si O O O Si O Si Si Si Si Si O O O O O O O O O Si Si Si Si O Si O Si O O O Hf O O O O O O O Hf Hf O O O O O Hf Hf O O O O O O Hf Hf O O Hf O Hf O O Hf Hf O Hf Hf O O Hf O Hf O O Hf O O O O O O Hf O Hf O O Hf O O O Hf O Hf Hf O O Hf Hf O Ta O O Ta Yb Yb O O Yb O O O O O Yb Yb O O Yb O O O", "tags": "1110110010000111110001001100101010111010100110110100000000110000011111112122121211122221112122111121111112211221122212222121222211221112112221121111111111111111111111", "positions_angstrom": [[0.729, 3.639, 11.522], [10.196, 3.986, 9.19], [1.969, 0.58, 9.393], [2.556, 7.418, 8.65], [10.457, 2.861, 10.334], [8.102, 2.421, 16.56], [2.048, 0.667, 7.823], [3.734, 3.728, 5.89], [1.554, 9.588, 9.776], [0.396, 8.59, 7.606], [4.088, 7.032, 8.3], [5.14, 9.681, 6.771], [4.251, 5.845, 7.212], [3.343, 3.322, 11.291], [4.628, 1.286, 12.424], [8.443, 4.592, 12.095], [0.411, 7.368, 10.031], [10.309, 6.981, 12.626], [7.866, 5.01, 7.501], [4.957, 4.532, 6.574], [5.914, 10.472, 7.972], [8.176, 0.036, 9.292], [1.022, 4.642, 8.463], [4.654, 8.32, 7.51], [6.532, 1.639, 10.599], [6.412, 8.774, 10.117], [7.579, 8.41, 7.801], [7.849, 2.363, 8.24], [8.204, 3.467, 13.174], [9.134, 9.117, 5.729], [9.938, 8.506, 16.012], [1.551, 3.405, 7.552], [7.204, 4.36, 9.846], [1.189, 8.236, 8.954], [7.068, 0.295, 12.878], [9.807, 7.558, 11.214], [5.052, 8.126, 12.258], [7.139, 3.821, 8.32], [5.713, 3.815, 15.995], [9.204, 5.132, 5.358], [2.153, 4.44, 11.219], [6.347, 9.361, 5.695], [3.873, 10.435, 6.098], [2.075, 4.943, 9.647], [4.183, 7.992, 13.615], [7.524, 7.031, 5.614], [6.449, 6.252, 11.528], [0.857, 1.647, 9.829], [2.306, 0.413, 6.24], [3.398, 0.978, 10.054], [7.704, 5.474, 5.952], [7.001, 9.549, 8.796], [0.225, 5.644, 5.745], [2.143, 3.384, 6.01], [7.676, 8.526, 6.176], [5.615, 3.677, 7.791], [6.231, 4.824, 5.546], [2.024, 1.841, 5.506], [4.796, 6.813, 9.726], [9.044, 2.106, 10.681], [0.423, 7.21, 5.289], [0.58, 5.734, 7.339], [1.295, 9.807, 5.574], [1.266, 4.502, 5.181], [0.193, 8.676, 6.014], [5.68, 7.532, 10.89], [7.704, 5.446, 10.935], [7.877, 1.564, 9.67], [8.676, 6.619, 10.477], [6.238, 1.476, 12.197], [2.41, 5.558, 12.285], [3.313, 1.73, 11.487], [9.742, 7.287, 21.8], [1.174, 6.058, 20.001], [7.992, 10.04, 23.573], [6.245, 8.751, 23.194], [6.221, 5.808, 17.656], [2.746, 4.767, 21.61], [4.604, 3.724, 19.834], [4.496, 2.357, 23.632], [0.536, 3.567, 19.443], [2.224, 10.522, 17.505], [0.678, 6.028, 15.527], [9.748, 3.509, 23.198], [0.994, 0.923, 22.099], [6.25, 4.759, 21.613], [0.998, 2.357, 23.627], [8.034, 6.158, 20.049], [3.999, 6.618, 14.474], [7.703, 0.995, 19.982], [9.743, 8.752, 23.192], [10.045, 8.907, 19.548], [4.489, 10.042, 23.568], [7.993, 7.6, 23.62], [4.52, 6.648, 20.012], [5.674, 10.142, 17.078], [4.555, 0.899, 20.081], [8.489, 4.008, 14.691], [7.994, 6.168, 22.093], [0.414, 10.174, 16.308], [7.13, 8.673, 19.121], [2.744, 2.23, 18.512], [6.392, 6.883, 19.277], [0.868, 0.822, 20.061], [3.808, 9.363, 16.611], [4.491, 7.602, 23.619], [4.494, 4.797, 23.565], [2.686, 10.698, 19.454], [9.683, 2.304, 15.33], [0.99, 10.043, 23.564], [4.492, 6.17, 22.093], [7.502, 4.576, 16.466], [3.86, 1.139, 15.772], [7.998, 2.355, 23.634], [4.494, 0.923, 22.106], [0.996, 4.798, 23.561], [2.627, 3.979, 19.596], [6.248, 10.01, 21.615], [2.745, 7.29, 21.796], [6.248, 3.506, 23.2], [2.747, 2.038, 21.811], [2.933, 5.324, 18.242], [6.244, 7.284, 21.803], [1.996, 9.277, 15.468], [2.741, 10.013, 21.61], [9.746, 4.762, 21.61], [2.747, 3.509, 23.196], [6.247, 2.034, 21.818], [6.025, 10.359, 19.04], [9.425, 0.375, 15.034], [9.745, 2.038, 21.814], [7.996, 0.921, 22.106], [9.834, 10.198, 18.174], [1.489, 8.764, 19.456], [10.797, 1.994, 17.078], [2.743, 8.754, 23.189], [2.748, 3.782, 16.024], [6.378, 2.898, 19.836], [0.993, 6.172, 22.088], [7.998, 4.796, 23.568], [9.738, 10.013, 21.613], [9.781, 5.144, 19.396], [2.858, 7.225, 19.056], [0.994, 7.602, 23.615], [2.36, 2.106, 16.575], [6.046, 1.857, 18.218], [8.074, 6.355, 15.71], [9.75, 6.714, 16.443], [2.872, 10.572, 13.898], [1.535, 6.777, 13.653], [9.347, 4.915, 17.445], [9.32, 2.261, 13.267], [4.146, 5.431, 16.299], [2.708, 8.518, 13.104], [4.07, 9.196, 18.91], [8.211, 3.606, 19.414], [4.586, 9.191, 14.694], [9.883, 7.228, 18.451], [9.694, 1.893, 19.008], [6.018, 1.663, 16.167], [9.378, 9.088, 11.496], [2.09, 1.133, 12.326], [9.086, 10.589, 12.826], [6.703, 2.836, 13.023], [1.318, 1.323, 15.058], [3.517, 7.463, 17.156]]}, "run_times": ["melt and quench of 2 cells with the learned potential PET-MAD, 64 runs (166 atoms): 2,061 to 5,567 s each on 4 vCPUs (AMD EPYC, Intel Xeon).", "r²SCAN relaxation in VASP, 128 runs (166 atoms): 935 to 7,889 s each on 16 vCPUs (AMD EPYC, Intel Xeon).", "HSE06 single point in VASP, 4 runs (166 atoms): 1,552 to 1,945 s each on 16 vCPUs (AMD EPYC)."]}